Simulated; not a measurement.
{"material": "amorphous SiO₂/largely crystalline HfO₂ with an oxide layer of 50% Al and 50% Ca, at 3.6×10¹⁴ cations/cm²", "family": "thinner and thicker dipole layers between amorphous silica and largely crystalline hafnia", "design": {"dopant": "Al", "codopant": "Ca", "share": 50, "cations": 4}, "added_cations_1e14_per_cm2": {"Al": 1.81, "Ca": 1.81}, "method": "Learned potentials made this structure. NEP89 quenched the two films, and PET-MAD relaxed them, and then, with every mass set to 25 u, melted the middle of the stack at 5000 K, held it at 3200 K for 4.5 ps, cooled it to 1400 K in 9 ps and then to 100 K, and relaxed it. r²SCAN at 500 eV (PAW, Γ point, dipole correction) then relaxed it for up to 12 steps, towards 0.12 eV/Å. Atoms tagged 0 stayed where the potentials put them, and those tagged 2 moved as one body. The undoped stacks' and crystalline oxides' values were calculated beforehand in the DFT code, with the same PAW files. A threshold shift is the vacuum step of a blank, which is the same stack with a layer of HfO₂, less this stack's. The blank's layer has as many cations as this one. What HSE06 adds to the blank is taken from a blank with eight. No cell was tested for whether bonds still join the silica to the hafnia.", "check_against_measurements": "At this dose the method failed its check. With La, Al and Y, mean shifts from the blank were 0.165 V off, where predicting no shift gives 0.166, though the three came out in the measured order. From the stack with no layer, which wasn't the check's zero, they were 0.05 V off. The measured values were interpolated or scaled from other doses, and the other elements and quantities are unchecked at this one. Measured with Al alone, in other stacks: +40 mV for each 10¹⁴/cm² (Suarez-Segovia et al., IEEE Electron Device Letters), and +0.12 V for 0.56 nm of its oxide (Zheng et al., IEEE Transactions on Electron Devices, 2022). No measured shift was compared for Ca.", "limits": "There is no silicon channel, gate metal or fixed charge, and the layer was put at the interface by hand. The potentials have no explicit long-range electrostatics. PET-MAD's energies favour large dipoles more than r²SCAN's do, so it probably exaggerates differences between layers. The slab's free faces can set its gap. The melt's height is fixed by an assumed volume for each oxide, which the added thickness mostly repeats.", "note": "This is one small glass. Its step scatters from glass to glass by 0.6 to 1.2 V, depending on the layer, so only the mean of many is a prediction. A state's shares are as the DFT code divides it among the atoms, and another division would give other shares.", "zero_of_the_shifts": "The blank only adds HfO₂ to HfO₂, which should shift nothing, yet its vacuum step lies 0.21 ± 0.05 V from that of the stack with no layer, for an unknown cause. So the zero of these shifts is unsure by about that much, and those from the blank were mostly more negative than the measured ones.", "threshold_shift_of_all_cells_V": {"mean": -0.305, "standard_error": 0.076, "cells": 128, "mean_from_the_stack_with_no_layer": -0.091}, "r2SCAN": {"vacuum_step_hafnia_less_silica_eV": -1.401, "slab_gap_eV": 4.225, "highest_filled_state_shares": {"O": 0.95, "Si": 0.04, "Hf": 0.01, "Al": 0.01, "Ca": 0.0}, "lowest_empty_state_shares": {"O": 0.52, "Si": 0.01, "Hf": 0.46, "Al": 0.0, "Ca": 0.01}, "threshold_shift_V": -0.195, "largest_force_left_eV_per_angstrom": 0.041, "dopants": {"Al": {"effective_coordination_number": 3.93, "oxygen_bond_angstrom": 1.769, "share_of_its_oxygens_on_Si": 0.88, "share_of_its_oxygens_on_Hf": 0.25}, "Ca": {"effective_coordination_number": 4.65, "oxygen_bond_angstrom": 2.311, "share_of_its_oxygens_on_Si": 0.4, "share_of_its_oxygens_on_Hf": 0.9}}, "Si_O_Si_bridges": 41, "oxygens_on_one_Si": 14, "O_O_bonds": 0}, "structure_from_the_learned_potentials": {"cell_angstrom": [10.5, 10.5, 28.0], "elements": "O O Si O O O O O O Si Si O Si Si Si O O O Si O O O Si O O O Si Si O O Si O O O Si O Si O O Si O O O O O Si O Si O Si Si O O Si Si Si O O O O O Si O O O O Si Si O O O O Hf O O Hf Hf O O Hf O O O Hf O O O O O O O O O Hf O O O Hf Hf O O Hf O Hf O O Hf O Hf O Hf O O O Hf O Hf Hf O O O O O Hf Hf O Hf Hf Hf Hf O O O O O O Hf O O O O Hf O O Al O O O O O Ca Ca Al", "tags": "011110111000001011111011111000010110111000100010011000110110111011010101211221211111222112112222112221111222212121111222221121121111112211222222111111111", "positions_angstrom": [[4.499, 5.243, 8.291], [1.921, 2.736, 10.112], [8.676, 2.646, 13.149], [5.547, 1.909, 15.087], [2.554, 8.733, 12.247], [5.368, 9.921, 8.121], [7.206, 3.198, 13.587], [9.525, 10.498, 10.21], [8.691, 5.961, 11.405], [0.792, 3.009, 8.942], [7.914, 2.068, 6.667], [8.447, 5.785, 8.8], [2.76, 0.124, 5.927], [0.438, 2.083, 6.157], [7.92, 6.59, 10.077], [2.792, 8.955, 5.513], [9.555, 3.981, 12.968], [8.448, 8.115, 9.883], [9.499, 5.57, 12.777], [4.62, 4.683, 10.891], [0.663, 8.326, 10.21], [0.823, 3.657, 5.772], [4.556, 5.023, 12.466], [6.185, 0.903, 10.129], [9.411, 8.596, 12.175], [8.377, 2.089, 11.644], [1.783, 2.252, 11.68], [3.788, 9.513, 8.314], [1.086, 4.467, 8.223], [6.609, 2.054, 5.662], [2.963, 7.455, 6.344], [6.282, 6.502, 10.0], [4.731, 3.863, 6.037], [9.051, 9.505, 14.496], [4.744, 5.917, 9.801], [4.02, 1.155, 5.508], [1.864, 4.919, 13.543], [0.594, 5.904, 13.104], [5.511, 1.313, 12.557], [8.201, 5.135, 7.344], [9.337, 1.757, 5.914], [6.716, 5.608, 6.774], [0.329, 1.568, 11.803], [8.079, 3.522, 7.371], [2.84, 0.066, 7.546], [6.01, 0.874, 8.537], [4.7, 3.689, 13.343], [5.057, 2.26, 6.195], [9.622, 5.495, 6.573], [9.596, 1.529, 10.749], [6.142, 0.199, 11.577], [3.342, 8.028, 7.821], [1.396, 0.926, 5.467], [5.08, 5.308, 6.762], [2.514, 10.205, 13.107], [5.754, 2.488, 13.6], [7.493, 1.018, 7.858], [2.754, 1.042, 12.178], [3.673, 7.005, 10.422], [1.676, 6.366, 6.361], [3.182, 5.785, 12.983], [8.234, 9.195, 13.135], [9.862, 2.721, 9.67], [4.261, 6.503, 5.964], [3.274, 9.624, 9.811], [5.636, 6.196, 12.821], [0.707, 5.04, 6.71], [9.709, 8.899, 10.578], [0.707, 1.94, 7.739], [1.894, 3.548, 12.659], [5.08, 1.998, 7.808], [5.343, 9.301, 11.594], [8.996, 4.737, 20.994], [7.14, 10.245, 16.984], [2.777, 7.339, 17.4], [3.744, 2.151, 22.1], [7.244, 2.152, 22.102], [3.867, 10.111, 17.03], [5.493, 6.1, 22.475], [4.399, 6.459, 16.63], [2.125, 10.035, 18.909], [4.828, 7.524, 14.933], [9.445, 7.762, 17.951], [7.543, 8.546, 17.967], [0.24, 8.874, 20.718], [8.997, 3.295, 22.524], [3.744, 8.873, 20.715], [5.937, 5.141, 15.754], [9.341, 1.712, 14.263], [3.748, 6.152, 20.516], [4.055, 4.664, 17.412], [1.67, 4.911, 18.687], [7.238, 8.872, 20.717], [8.989, 9.986, 21.002], [7.242, 6.153, 20.516], [8.99, 0.852, 22.474], [6.864, 8.41, 13.611], [0.088, 6.199, 18.434], [5.492, 9.99, 21.004], [7.249, 3.623, 20.708], [1.993, 3.293, 22.518], [0.327, 0.978, 18.24], [0.35, 2.701, 16.778], [5.405, 3.29, 16.596], [5.428, 10.024, 18.992], [0.245, 6.154, 20.515], [5.497, 4.74, 20.993], [5.493, 0.855, 22.481], [0.241, 7.396, 22.104], [9.152, 2.127, 18.583], [3.743, 7.398, 22.104], [1.213, 10.362, 14.002], [8.988, 8.541, 22.529], [7.414, 2.905, 16.911], [9.208, 3.7, 17.229], [5.45, 7.58, 17.895], [6.792, 6.597, 14.613], [0.243, 2.15, 22.098], [1.992, 6.098, 22.471], [3.747, 3.622, 20.706], [1.992, 0.851, 22.471], [0.24, 0.903, 20.515], [8.74, 10.099, 18.913], [7.352, 1.176, 18.395], [7.239, 7.397, 22.106], [9.127, 4.889, 18.855], [2.104, 3.767, 17.049], [1.992, 9.985, 20.999], [4.489, 8.099, 12.857], [3.743, 8.74, 18.444], [2.097, 4.671, 15.13], [3.539, 2.365, 16.637], [5.496, 2.19, 18.374], [8.685, 6.246, 14.018], [3.75, 0.903, 20.517], [1.992, 8.54, 22.527], [3.708, 1.167, 18.327], [7.546, 7.563, 16.192], [7.24, 0.903, 20.518], [0.245, 3.623, 20.704], [5.49, 8.544, 22.533], [1.996, 4.737, 20.993], [8.993, 6.1, 22.473], [5.495, 3.297, 22.519], [2.394, 8.318, 10.492], [1.978, 2.152, 18.567], [3.893, 9.802, 13.895], [7.582, 10.375, 12.258], [10.267, 5.395, 16.617], [0.044, 0.046, 16.558], [5.464, 10.062, 15.435], [9.806, 7.58, 15.613], [10.238, 0.312, 14.845]]}, "structure_after_r2SCAN": {"cell_angstrom": [10.5, 10.5, 28.0], "elements": "O O Si O O O O O O Si Si O Si Si Si O O O Si O O O Si O O O Si Si O O Si O O O Si O Si O O Si O O O O O Si O Si O Si Si O O Si Si Si O O O O O Si O O O O Si Si O O O O Hf O O Hf Hf O O Hf O O O Hf O O O O O O O O O Hf O O O Hf Hf O O Hf O Hf O O Hf O Hf O Hf O O O Hf O Hf Hf O O O O O Hf Hf O Hf Hf Hf Hf O O O O O O Hf O O O O Hf O O Al O O O O O Ca Ca Al", "tags": "011110111000001011111011111000010110111000100010011000110110111011010101211221211111222112112222112221111222212121111222221121121111112211222222111111111", "positions_angstrom": [[4.499, 5.243, 8.291], [1.891, 2.726, 10.121], [8.518, 2.681, 13.121], [5.242, 1.956, 15.074], [2.414, 8.749, 12.198], [5.368, 9.921, 8.121], [7.034, 3.152, 13.605], [9.374, 10.556, 10.173], [8.557, 6.007, 11.393], [0.792, 3.009, 8.942], [7.914, 2.068, 6.667], [8.447, 5.785, 8.8], [2.76, 0.124, 5.927], [0.438, 2.083, 6.157], [7.85, 6.614, 10.034], [2.792, 8.955, 5.513], [9.354, 4.051, 13.027], [8.358, 8.142, 9.821], [9.336, 5.63, 12.771], [4.511, 4.699, 10.881], [0.558, 8.407, 10.166], [0.823, 3.657, 5.772], [4.392, 5.055, 12.45], [6.145, 0.958, 10.122], [9.256, 8.683, 12.12], [8.281, 2.19, 11.584], [1.671, 2.26, 11.681], [3.788, 9.513, 8.314], [1.086, 4.467, 8.223], [6.609, 2.054, 5.662], [2.963, 7.455, 6.344], [6.218, 6.513, 9.974], [4.731, 3.863, 6.037], [8.885, 9.545, 14.463], [4.682, 5.932, 9.797], [4.02, 1.155, 5.508], [1.668, 4.96, 13.483], [0.436, 5.949, 12.985], [5.315, 1.378, 12.508], [8.201, 5.135, 7.344], [9.337, 1.757, 5.914], [6.716, 5.608, 6.774], [0.216, 1.576, 11.773], [8.079, 3.522, 7.371], [2.84, 0.066, 7.546], [6.01, 0.874, 8.537], [4.536, 3.744, 13.36], [5.057, 2.26, 6.195], [9.622, 5.495, 6.573], [9.495, 1.585, 10.71], [6.017, 0.27, 11.571], [3.342, 8.028, 7.821], [1.396, 0.926, 5.467], [5.08, 5.308, 6.762], [2.35, 10.196, 13.081], [5.554, 2.508, 13.597], [7.493, 1.018, 7.858], [2.617, 1.05, 12.196], [3.614, 7.034, 10.428], [1.676, 6.366, 6.361], [3.01, 5.796, 12.95], [8.079, 9.247, 13.095], [9.838, 2.762, 9.639], [4.261, 6.503, 5.964], [3.226, 9.625, 9.793], [5.476, 6.219, 12.805], [0.707, 5.04, 6.71], [9.591, 8.96, 10.528], [0.707, 1.94, 7.739], [1.736, 3.565, 12.642], [5.08, 1.998, 7.808], [5.24, 9.366, 11.541], [8.55, 4.897, 20.967], [6.769, 10.35, 16.98], [2.547, 7.486, 17.244], [3.298, 2.31, 22.072], [6.798, 2.311, 22.074], [3.473, 10.257, 16.968], [5.048, 6.259, 22.447], [4.208, 6.61, 16.604], [1.72, 10.178, 18.868], [4.669, 7.6, 14.883], [9.143, 7.901, 17.937], [7.231, 8.654, 17.926], [-0.206, 9.033, 20.691], [8.551, 3.455, 22.496], [3.298, 9.032, 20.688], [5.726, 5.244, 15.771], [9.211, 1.734, 14.198], [3.302, 6.311, 20.489], [3.722, 4.821, 17.334], [1.299, 5.075, 18.663], [6.793, 9.031, 20.689], [8.543, 10.145, 20.974], [6.796, 6.313, 20.489], [8.544, 1.011, 22.447], [6.726, 8.407, 13.5], [-0.344, 6.272, 18.424], [5.046, 10.149, 20.977], [6.803, 3.782, 20.681], [1.547, 3.452, 22.49], [-0.012, 1.128, 18.202], [-0.003, 2.826, 16.767], [5.049, 3.403, 16.536], [4.934, 10.246, 18.965], [-0.201, 6.313, 20.487], [5.051, 4.899, 20.966], [5.047, 1.014, 22.453], [-0.205, 7.556, 22.077], [8.774, 2.237, 18.537], [3.297, 7.557, 22.077], [1.062, 10.334, 14.0], [8.542, 8.701, 22.501], [7.047, 2.96, 16.864], [8.824, 3.787, 17.183], [5.168, 7.778, 17.912], [6.618, 6.651, 14.585], [-0.203, 2.309, 22.071], [1.546, 6.257, 22.443], [3.301, 3.781, 20.679], [1.547, 1.01, 22.444], [-0.206, 1.062, 20.488], [8.329, 10.219, 18.896], [6.964, 1.308, 18.36], [6.793, 7.556, 22.078], [8.681, 4.989, 18.816], [1.753, 3.919, 17.021], [1.546, 10.144, 20.972], [4.386, 8.141, 12.779], [3.342, 8.898, 18.379], [1.781, 4.75, 15.081], [3.176, 2.508, 16.594], [5.12, 2.357, 18.329], [8.535, 6.338, 14.006], [3.304, 1.062, 20.49], [1.546, 8.7, 22.5], [3.35, 1.312, 18.292], [7.288, 7.676, 16.156], [6.794, 1.062, 20.49], [-0.201, 3.782, 20.677], [5.044, 8.704, 22.506], [1.55, 4.896, 20.966], [8.547, 6.259, 22.445], [5.049, 3.457, 22.492], [2.291, 8.346, 10.45], [1.62, 2.313, 18.548], [3.743, 9.81, 13.832], [7.436, 10.496, 12.314], [9.896, 5.492, 16.599], [-0.205, 0.142, 16.537], [5.141, 10.139, 15.454], [9.59, 7.706, 15.634], [10.08, 0.345, 14.805]]}, "run_times": ["melt and quench of 2 cells with the learned potential PET-MAD, 64 runs (153 atoms): 3,004 to 7,152 s each on 4 vCPUs (AMD EPYC).", "r²SCAN relaxation, 128 runs (153 atoms): 80 to 699 s each on 16 vCPUs (AMD EPYC, Intel Xeon).", "HSE06 single point, 4 runs (153 atoms): 375 to 753 s each on 16 vCPUs (AMD EPYC, Intel Xeon)."]}